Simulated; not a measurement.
{"formula": "Na2MnP5O15", "space_group": "P2_1/m", "property": "a calculation that gave no result", "of": {"calculation": "magnetocrystalline anisotropy", "settings": {"functional": "r2SCAN", "self-consistent": false}}, "method": {"name": "magnetocrystalline anisotropy, for the crystal as relaxed in r²SCAN+U (U = 1.7 eV on Mn)", "program": "dft"}, "notes": ["The remaining notes are on the crystal's structure and ground state.", "In our tests on oxides, the gap in r²SCAN with a U missed measured ones by 0.5 eV on average, and was about as often too wide as too narrow.", "r²SCAN+U can choose the wrong magnetic order, or give one to a crystal that really has none."], "structure": {"cell": {"a": 5.205, "b": 13.519, "c": 8.769, "beta": 103.49}, "sites": [["Na", "4f", 0.4241, 0.1097, 0.3713], ["Mn", "2a", 0, 0, 0], ["P", "2e", 0.9553, 0.25, 0.4937], ["P", "4f", 0.1504, 0.0777, 0.6895], ["P", "4f", 0.4809, 0.6401, 0.0129], ["O", "2e", 0.215, 0.25, 0.4523], ["O", "2e", 0.4925, 0.25, 0.0418], ["O", "2e", 0.7039, 0.25, 0.3737], ["O", "4f", 0.0101, 0.0112, 0.7832], ["O", "4f", 0.0604, 0.6582, 0.388], ["O", "4f", 0.1936, 0.6225, 0.0087], ["O", "4f", 0.2843, 0.0296, 0.5787], ["O", "4f", 0.3604, 0.1442, 0.8103], ["O", "4f", 0.3844, 0.0762, 0.0834]], "relaxed_in": "r²SCAN+U (U = 1.7 eV on Mn)", "starting_structure": "a measured one from the Crystallography Open Database"}, "ground_state": {"method": "r²SCAN+U", "program": "dft", "energy_above_hull_meV_per_atom": 0, "magnetic_order": "antiferromagnetic"}, "notes_on_the_results": {"notes": ["The anisotropy is not settled, since the spins' response to spin–orbit coupling comes out unstable. An unstable response may be the method's fault, or the calculated collinear order may be no minimum."]}, "run_times": {"this_calculation": ["r²SCAN single point with force-theorem magnetic anisotropy, stopped by an error, 3 runs (92 atoms, 8 k-points, spin-polarised): 4.8 to 7.8 min each on 16 vCPUs (AMD EPYC), summing to 17 min."]}}